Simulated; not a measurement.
{"material": "amorphous SiO₂/largely crystalline HfO₂ with an oxide layer of 50% Ce and 50% Sr", "family": "dipole layers between amorphous silica and largely crystalline hafnia", "design": {"dopant": "Sr", "codopant": "Ce", "share": 50}, "added_cations_1e14_per_cm2": {"Ce": 3.63, "Sr": 3.63}, "method": "Learned potentials made this structure. NEP89 quenched the two films, and PET-MAD relaxed them, and then, with every mass set to 25 u, melted the middle of the stack at 5000 K, held it at 3200 K for 4.5 ps, cooled it to 1400 K in 9 ps and then to 100 K, and relaxed it. r²SCAN in our DFT code at 500 eV (PAW, Γ point, dipole correction) then relaxed it for up to 12 steps, towards 0.12 eV/Å. Atoms tagged 0 stayed where the potentials put them, and those tagged 2 moved as one body. The undoped stacks' and crystalline oxides' values were calculated beforehand in our DFT code, with the same PAW files. A threshold shift is the vacuum step of a blank, which is the same stack with a layer of HfO₂, less this stack's.", "check_against_measurements": {"summary": "This method missed its check against measured shifts twice. At first, against the stack with no layer, only three of La, Al, Y, Mg and Sc had the right sign, where four were asked. The blank was brought in after that, and Ti, Ta, Sr and three lanthanides were tried, the last with Y standing in for them in the melt. Differences between layers were then 0.32 V off (root mean square), where 0.25 was allowed and predicting no change gives 0.44. Against the blank, ten of the 11 shifts were too negative, and two of the three measured as positive weren't reproduced. The most negative shift was about twice the largest reported for it, and for the four new elements with negative measured shifts, differences were no better than predicting none. So the check supports a large change's direction, and not its size. Most measured doses are unknown, and two values are inferred from abstracts. The other elements, and the gap, thickness and energy, are unchecked.", "properties": {"threshold shift": {"bar": "missed, with differences between layers 0.32 V off, where 0.25 was allowed and predicting no change gives 0.44, and two of three measured positive shifts not reproduced", "least_change_taken_as_resolved": "0.75 V"}}}, "limits": "There is no silicon channel, gate metal or fixed charge, and the layer was put at the interface by hand. The potentials have no explicit long-range electrostatics. PET-MAD's energies favour large dipoles more than r²SCAN's do, so it probably exaggerates differences between layers. The slab's free faces can set its gap. The melt's height is fixed by an assumed volume for each oxide, which the added thickness mostly repeats.", "zero_of_the_shifts": "The blank only adds HfO₂ to HfO₂, which should shift nothing, yet its vacuum step lies 0.26 ± 0.05 V from that of the stack with no layer, for an unknown cause. So the zero of these shifts is unsure by about that much, and those from the blank were mostly more negative than the measured ones.", "cells": 123, "threshold_shift_V": {"mean": -0.709, "standard_error": 0.071}, "added_thickness_angstrom": {"mean": 2.764, "standard_error": 0.026}, "slab_gap_r2SCAN_plus_HSE06_opening_eV": {"mean": 2.718, "standard_error": 0.037}, "energy_per_cation_from_crystalline_oxide_eV": {"mean": -0.347, "standard_error": 0.032}, "single_cells_shifts_V": [0.02, -1.76, -1.43, -2.15, -0.33, 1.12, 0.04, -1.37, 0.22, -1.83, -0.88, -2.04, -0.68, -1.03, -0.03, -0.34, -0.97, -2.45, -0.58, -0.96, -1.79, -0.9, -0.38, -1.72, 0.82, -1.53, -0.2, -0.66, 0.39, -1.3, -1.38, -0.77, 0.49, -0.41, -0.97, -0.16, -0.53, -0.57, 0.82, -0.72, -0.78, -1.39, -0.14, 0.12, -0.36, -0.01, -0.52, -1.33, -0.58, -0.66, -0.27, -0.15, -0.03, 0.28, -1.26, -1.44, -3.19, -1.28, -0.79, 0.14, -1.17, -0.98, -0.76, 0.29, -1.18, -1.75, -0.59, -0.17, 0.47, -0.43, -1.24, -0.59, -1.42, 0.56, -1.5, -1.16, -1.39, -1.26, -0.21, -2.04, -0.86, 0.16, -1.14, -0.35, -1.23, -1.55, 0.34, -2.07, 0.07, 0.27, -0.21, 0.83, -1.46, -0.46, -1.26, -2.0, -0.46, 0.13, -0.33, -1.14, -0.71, -1.22, -2.53, 0.03, -0.85, -0.6, -1.18, -0.05, -0.7, -0.69, -0.6, -1.32, -1.62, 0.7, -0.39, -0.59, -0.56, 0.64, -0.43, 0.2, -1.09, -0.37, -1.55], "report": "Means over 123 cells, each ± its standard error. Learned potentials melted, quenched and relaxed them, and r²SCAN relaxed their middles further.\nLeft out: 5 because the gap was under 0.2 eV.\nThreshold shift from the blank: −0.71 ± 0.07 V. Single cells scatter by 0.79 V, with quartiles of −1.26, −0.66 and −0.16 V.\nThat is a dipole of −0.26 ± 0.03 D for each added cation, counted positive where the hafnia's side is positive.\nFrom the stack with no layer, the shift would be −0.44 ± 0.07 V. The check against measurements didn't settle which zero is better.\nFormal ionic charges on the same atoms, with no electronic screening, would give −1.58 ± 0.33 V from the blank.\nIn 4 of the cells, HSE06 at fixed atoms moves the shift by −0.09 ± 0.02 V. That isn't included.\nNo measured shift was compared for Ce.\nMeasured with Sr alone, in other stacks: the most negative of five caps of unknown dose (Kirsch et al., Applied Physics Letters, 2008), whose shifts were 0.25 to 0.6 V in size (Sivasubramani et al., VLSI Symposium 2007).\nCe: effective coordination number 4.9, with Ce–O bonds of 2.22 Å. Of its oxygens, 41% also bind Si and 56% Hf. Its depths have a standard deviation of 2.3 Å.\nSr: effective coordination number 5.4, with Sr–O bonds of 2.54 Å. Of its oxygens, 56% also bind Si and 49% Hf. Its depths have a standard deviation of 2.0 Å.\nAgainst the stack with no layer, Si–O–Si bridges change by −3.0 ± 0.2 a cell, and oxygens on just one Si by +6.1 ± 0.4. Against the blank, whose HfO₂ itself opens about two bridges, they change by −0.9 ± 0.2 and +2.0 ± 0.4.\nThickness added to the stack with no layer: +2.76 ± 0.03 Å. The melt was held 2.78 Å taller, by an assumed 38.3 Å³ for each added cation with its oxygen, so this thickness mostly repeats an input.\nGap of the whole slab: 2.72 ± 0.04 eV, against 5.09 in the blank. It is r²SCAN's mean of 1.25 eV, plus the 1.46 eV that HSE06 adds in 4 of the cells.\nIn r²SCAN the highest filled state lies 93% on O, with 29% in the two unmelted outer layers. In r²SCAN the lowest empty state lies 96% on Ce, with 0% in the two unmelted outer layers. A state's shares are as our DFT code divides it among the atoms, and another division would give other shares.\nEnergy to take in a cation from CeO₂ (space group 225, relaxed in r²SCAN in VASP) and SrO (space group 225, relaxed in r²SCAN in VASP): −0.35 ± 0.03 eV. It includes what the fast quench leaves in the glass.\nr²SCAN's root mean square force on the melted atoms was 0.27 eV/Å before it relaxed them. The largest force left in a cell has a median of 0.11 eV/Å, and is at most 4.33.", "run_times": ["melt and quench of 2 cells with the learned potential PET-MAD, 64 runs (164 atoms): 2,319 to 6,924 s each on 4 vCPUs (AMD EPYC, Intel Xeon).", "r²SCAN relaxation in our DFT code, 128 runs (164 atoms): 512 to 8,379 s each on 16 vCPUs (AMD EPYC, Intel Xeon).", "HSE06 single point in our DFT code, 4 runs (164 atoms): 915 to 1,430 s each on 16 vCPUs (Intel Xeon)."]}